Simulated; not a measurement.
{"title": "Selective deposition: the packing of a layer of PhPO₃H₂ [phenylphosphonic acid] on amorphous SiO₂ with 4.1 OH per nm²", "series": [{"series": "Selective deposition: a layer of PhPO₃H₂ [phenylphosphonic acid] on each surface", "what_changes": "the surface"}, {"series": "Selective deposition: a layer of each inhibitor on amorphous SiO₂ with 4.1 OH per nm²", "what_changes": "the inhibitor"}], "layer": "a layer of PC₆H₆O₃ from PhPO₃H₂, held by O–Si bonds, in place of some of the face's OH", "equation": "PhPO₃H₂ + OH* → PC₆H₆O₃* + H₂O", "notation": "A star marks what is bound to the surface.", "method": {"slab": "The slab was cut from a glass that the learned potential PET-MAD-S 1.6 quenched from the melt, and that r²SCAN+rVV10 relaxed to zero stress. Its lower part is held, and the cut bonds there are capped with H or OH. That potential chose which silanols to condense, and annealed the top, and r²SCAN+rVV10 then chose among several forms. For this record DFT relaxed all but the 34 held atoms of the slab's 101 (Si₂₉H₁₂O₆₀), in a periodic cell of 12.05 by 12.04 Å at 91° (1.45 nm²) that is 30 Å high.", "dft": "Plane-wave PAW DFT in our DFT code, with a cutoff of 540 eV (around which the plane waves fade out), the Γ point alone, Gaussian smearing of 0.01 eV and a dipole correction. Each gas is one molecule in a box, at the same cutoff. Structures were converged on r²SCAN+rVV10's own forces, nearly always to 0.04 eV/Å, and to 0.1 unless a doubt says otherwise, by our optimiser, in which a learned potential only chooses the next point. Each energy is then a single point with a search for lower electronic states, magnetic ones included. The values in HSE06-D3(BJ), optB88-vdW, rev-vdW-DF2 and ωB97M-V are such single points on r²SCAN+rVV10's structures, and not those methods' own minima or saddles. VASP 6.6.1 repeated r²SCAN+rVV10's single points, with its own PAW datasets and a cutoff of 600 eV.", "form": "Its form is the product of a first reaction on the clean face: condensation of its O–H with the face's O–H group. Our rule on r²SCAN+rVV10's rates picked it as the likeliest to last, of the forms that were calculated.", "search": "Molecules were added one at a time, from 477 starts in all, which the potential PET-MAD (PET-MAD-S 1.6, learned from r²SCAN without spin), with D3(BJ) added, relaxed and ranked. In that search each took the lowest site that was left, and the earlier ones kept theirs, though DFT may have preferred other sites at each coverage. The best were also annealed from 450 K with a second learned potential. At each listed coverage DFT took a few steps from the best few of each search, and relaxed the lowest. A lower packing may exist.", "lower_forms": "In r²SCAN+rVV10, the search for a precursor's reactions on this layer found the layer with a hole 0.06 eV lower. In r²SCAN+rVV10, the search for a molecule's loss from this layer found the cell with 5 molecules 0.14 eV lower. DFT relaxed each such form, in which molecules or protons have moved. The energies below are the lowest forms', but the structures, their other properties and the run times are the first search's. ωB97M-V wasn't run on all those forms, so some energies lack it. r²SCAN+rVV10 in VASP wasn't run on all those forms, so some energies lack it."}, "known_errors": ["This method's transition states missed our check against measurements: r²SCAN+rVV10 put 18 of 19, mostly of small molecules on silicon and metals, lower against the gas than experiments do, and was off by 0.38 eV on average (76% of their mean size, or 3.7 decades in a rate at 250 °C), and rev-vdW-DF2 by 0.30 eV (59%). A second check judged r²SCAN+rVV10's mean errors by pass marks that we fixed beforehand. Its measurements are mostly of small molecules, and its desorptions mostly of weakly bound ones, near 200 K. The 55 free-energy barriers to desorption from metals were 22% off, mostly too high, which passes, but is no better than guessing one value for all (rev-vdW-DF2 was 30% off, mostly too low, and misses). Without Au and Ag r²SCAN+rVV10's error is 32%, which would miss. The 31 on bare oxides and graphite were 18% off, which passes (rev-vdW-DF2 was 29% off, and misses). The 20 prefactors of desorption were 1.5 decades off, mostly too high, which only just passes, but is no better than guessing one value for all. The 16 free-energy barriers to a first reaction on metals were 26% off, mostly too low, which misses (rev-vdW-DF2 was 26% off, mostly too low, and misses). The 14 free-energy barriers to a layer's decomposition on metals were 51% off, mostly too high, which misses, and is no better than guessing one value for all (rev-vdW-DF2 was 50% off, and misses). The worst was four times too high, in a perfect layer that left its fragments no free site, and 3 more layers gave no value. The 10 chances that a precursor reacts at a collision were 4.2 decades off, too high in 8, which misses, and is no better than guessing one value for all (rev-vdW-DF2 was 4.0 decades off, too high in 8, and misses). About half of those references are our estimates from the dose that saturates a face, whereas the calculation is for its best site. The 12 chances that H₂ or CH₄ reacts at a collision with a metal were 1.6 decades off, too high in 12, which passes (rev-vdW-DF2 was 1.0 decades off, too high in 10, and passes). The 43 full layers' densities were 27% off, which misses. On metals the outcome was right for 42 of 43 molecules that react on heating, and 18 of 27 that leave whole, which misses. Another 5 of its slowest cases hadn't ended. No rate was checked for a precursor of Mo, Ru or Hf, on a native oxide, or for any precursor on a layer.", "Of 30 random early layers that were searched again, twice as hard and from another seed, 28 (nine on conductors) were compared in r²SCAN+rVV10, as the other two had since been given another form. The full layer's count changed in 10 (36%), by one molecule in seven and by two in three, so its density is rough. At the same coverage the mean energy of adding moved by 0.05 eV on average (4% of its mean size), either way. The first molecule's moved by over 0.1 eV in five, and by 0.69 eV (32%) at most.", "This is one patch of 1.5 nm² of one glass, whose sites differ from each other and from other patches'. It has strained small rings, and hollows about 5 Å deep.", "Every molecule takes one form, that of the first on the clean face, and counts only if it lies about as close to the face as that. Later reactions, such as further bonds to the face or cross-links, are left out, as are the barriers to adding each molecule. The cell holds a whole number of molecules, so the density comes in steps of 0.69 per nm². A real layer has disorder and gaps that so small a cell can't show.", "Energies are electronic ones, extrapolated to no smearing, with no zero-point, thermal or entropy terms and no spin–orbit coupling. They hold for this slab and coverage, and the slab's size wasn't varied for this case.", "These are calculated steps on ideal slabs, and no forecast of whether or where a film grows, even where the methods agree. A rule that we built on such steps called 22 of 50 published cases of selective deposition rightly (44%), where always saying “no selectivity” gets 25.", "The SiO₂ slab isn't in its lowest form. The values here count from the slab as it was prepared, unless they say otherwise."], "coverages": {"about": "An energy of adding is the equation's, for each molecule that was added since the row before, and is negative where that is favourable. Heights are those of each molecule's top atom above the clean face's four highest heavy atoms. The hidden share and the widest opening (a circle's diameter) are of the molecules' van der Waals spheres, seen from straight above. The spacing is the mean distance to the nearest molecule's foot. Charges are Bader's, for each molecule's largest fragment. All but the energies are r²SCAN+rVV10's.", "in_order": [{"molecules": 0, "per_nm2": 0.0, "protons_on_the_face": {"O–H": 6}, "dipole_e_Å": -0.49, "levels_from_the_vacuum_eV": {"highest_filled": -8.16, "lowest_empty": -1.93}}, {"molecules": 1, "per_nm2": 0.7, "energy_of_adding_eV": {"r²SCAN+rVV10": -0.96, "rev-vdW-DF2": -0.91, "optB88-vdW": -1.02, "HSE06-D3(BJ)": -1.08, "ωB97M-V": -0.93, "r²SCAN+rVV10 in VASP": -0.98}, "bonds_to_the_face": {"O–Si": {"for_each_molecule": 1.0, "mean_Å": 1.63}}, "hydrogen_bonds": {"the face's O–H to its O": {"for_each_molecule": 1.0, "mean_Å": 1.54}, "its O–H to the face's O": {"for_each_molecule": 1.0, "mean_Å": 1.83}}, "heights_Å": [4.9], "spacing_Å": 12.0, "hidden_share": 0.25, "widest_opening_Å": 9.1, "charge_e": -0.82, "protons_on_the_face": {"O–H": 5}, "dipole_e_Å": -0.32, "levels_from_the_vacuum_eV": {"highest_filled": -6.94, "lowest_empty": -1.92}}, {"molecules": 2, "per_nm2": 1.4, "bonds_to_the_face": {"O–Si": {"for_each_molecule": 1.0, "mean_Å": 1.62}}, "hydrogen_bonds": {"the face's O–H to its O": {"for_each_molecule": 0.5, "mean_Å": 1.56}, "its O–H to the face's O": {"for_each_molecule": 0.5, "mean_Å": 1.86}}, "heights_Å": [2.3, 5.5], "spacing_Å": 4.6, "hidden_share": 0.53, "widest_opening_Å": 6.1, "charge_e": -0.82, "protons_on_the_face": {"O–H": 4}, "dipole_e_Å": -0.21, "levels_from_the_vacuum_eV": {"highest_filled": -6.58, "lowest_empty": -2.0}}, {"molecules": 3, "per_nm2": 2.1, "bonds_to_the_face": {"O–Si": {"for_each_molecule": 1.0, "mean_Å": 1.63}}, "hydrogen_bonds": {"the face's O–H to its O": {"for_each_molecule": 0.7, "mean_Å": 1.67}, "its O–H to the face's O": {"for_each_molecule": 0.3, "mean_Å": 1.75}}, "heights_Å": [2.3, 3.1, 5.0], "spacing_Å": 4.0, "hidden_share": 0.79, "widest_opening_Å": 3.9, "charge_e": -0.83, "protons_on_the_face": {"O–H": 3}, "dipole_e_Å": -0.44, "levels_from_the_vacuum_eV": {"highest_filled": -6.82, "lowest_empty": -2.08}}, {"molecules": 4, "per_nm2": 2.8, "bonds_to_the_face": {"O–Si": {"for_each_molecule": 1.0, "mean_Å": 1.63}}, "hydrogen_bonds": {"the face's O–H to its O": {"for_each_molecule": 0.2, "mean_Å": 1.61}, "its O–H to the face's O": {"for_each_molecule": 0.2, "mean_Å": 1.72}}, "heights_Å": [1.8, 2.5, 5.0, 5.2], "spacing_Å": 3.8, "hidden_share": 0.94, "widest_opening_Å": 1.5, "charge_e": -0.83, "protons_on_the_face": {"O–H": 2}, "dipole_e_Å": -0.51, "levels_from_the_vacuum_eV": {"highest_filled": -6.67, "lowest_empty": -2.07}}, {"molecules": 5, "per_nm2": 3.4, "is": "the full layer", "energy_of_adding": "In r²SCAN+rVV10 it's -0.36 eV between the first search's packings, and -0.50 between the lowest forms found. What lowered one of the two cells may lower the other too, so it probably lies between those.", "bonds_to_the_face": {"O–Si": {"for_each_molecule": 1.0, "mean_Å": 1.62}}, "hydrogen_bonds": {"the face's O–H to its O": {"for_each_molecule": 0.2, "mean_Å": 1.66}}, "heights_Å": [1.8, 3.7, 4.6, 5.4, 6.1], "spacing_Å": 3.8, "hidden_share": 0.96, "widest_opening_Å": 1.3, "charge_e": -0.84, "protons_on_the_face": {"O–H": 1}, "dipole_e_Å": -0.05, "levels_from_the_vacuum_eV": {"highest_filled": -6.05, "lowest_empty": -1.71}}, {"molecules": 6, "per_nm2": 4.1, "is": "one more than the full layer", "energy_of_adding": "In r²SCAN+rVV10 it's +0.06 eV between the first search's packings, and +0.20 between the lowest forms found. What lowered one of the two cells may lower the other too, so it probably lies between those.", "bonds_to_the_face": {"O–Si": {"for_each_molecule": 1.2, "mean_Å": 1.68}}, "formulas_after_protons_moved": {"PC₆H₆O₃": 4, "PC₆H₅O₃": 1, "PC₆H₇O₃": 1}, "heights_Å": [5.1, 5.3, 5.8, 5.9, 6.3, 6.4], "spacing_Å": 3.3, "hidden_share": 0.98, "widest_opening_Å": 0.8, "charge_e": -0.85, "dipole_e_Å": 1.01, "levels_from_the_vacuum_eV": {"highest_filled": -5.62, "lowest_empty": -1.37}}]}, "full_layer": {"criterion": "By our own criterion the layer is full once further molecules would each gain over 0.8 eV less than the first, on average. That is, roughly and within bounds of our own, how much more weakly a molecule could bind and still be taken up and stay at 200 °C.", "molecules": 5, "per_nm2": 3.4, "count_by_each_method_among_the_listed_coverages": {"r²SCAN+rVV10": 5, "rev-vdW-DF2": 5, "optB88-vdW": 5, "HSE06-D3(BJ)": 5, "ωB97M-V": 5}}, "values": [{"quantity": "the energy of adding the first molecule", "eV": {"r²SCAN+rVV10": -0.96, "rev-vdW-DF2": -0.91, "optB88-vdW": -1.02, "HSE06-D3(BJ)": -1.08, "ωB97M-V": -0.93, "r²SCAN+rVV10 in VASP": -0.98}, "agreement": "The slab's 5 methods with dispersion agree on the sign, and span 0.17 eV, or 18% of r²SCAN+rVV10's value."}, {"quantity": "the mean energy of adding a molecule, up to the full layer", "eV": {"r²SCAN+rVV10": -0.81, "rev-vdW-DF2": -0.69, "optB88-vdW": -0.94, "HSE06-D3(BJ)": -0.93, "ωB97M-V": -0.87, "r²SCAN+rVV10 in VASP": -0.83}, "agreement": "The slab's 5 methods with dispersion agree on the sign, and span 0.25 eV, or 31% of r²SCAN+rVV10's value."}], "structure": {"about": "The full layer as r²SCAN+rVV10 relaxed it, in Å, without the hydrogens on carbon. The vacuum lies along +z.", "cell_in_the_plane": [[12.05, 0.0], [-0.18, 12.04]], "molecules": ["O 11.13 0.87 15.85; P 11.76 0.83 17.29; O 10.66 1.16 18.33; O 12.91 1.78 17.35; C 12.33 -0.80 17.67; C 13.61 -1.20 17.26; C 14.10 -2.44 17.64; C 13.35 -3.28 18.44; C 12.09 -2.88 18.87; C 11.58 -1.65 18.49; H 9.70 1.27 18.06", "O 7.23 2.90 16.13; P 7.42 2.49 17.65; O 8.14 3.68 18.32; O 8.20 1.20 17.70; C 5.85 2.37 18.45; C 5.38 3.45 19.21; C 4.15 3.34 19.84; C 3.39 2.18 19.71; C 3.87 1.11 18.96; C 5.10 1.20 18.33; H 9.03 3.84 17.85", "O 7.45 5.69 15.66; P 6.07 6.30 16.16; O 5.91 7.60 15.26; O 6.04 6.50 17.61; C 4.85 5.15 15.58; C 4.00 4.58 16.53; C 3.25 3.46 16.20; C 3.32 2.93 14.92; C 4.12 3.54 13.95; C 4.87 4.65 14.28; H 6.75 8.10 15.34", "O 11.85 5.54 16.09; P 11.35 4.77 17.38; O 12.59 4.12 18.00; O 10.27 3.81 16.94; C 10.69 5.87 18.61; C 9.52 6.59 18.33; C 8.84 7.24 19.35; C 9.33 7.19 20.65; C 10.50 6.49 20.93; C 11.18 5.82 19.92; H 12.74 3.10 17.72", "O 7.01 10.53 15.13; P 7.79 10.01 16.41; O 8.94 11.05 16.63; O 8.25 8.65 16.11; C 6.79 10.12 17.89; C 7.36 10.64 19.05; C 6.68 10.57 20.26; C 5.43 9.97 20.32; C 4.86 9.44 19.17; C 5.53 9.51 17.96; H 8.56 11.92 16.95"], "atoms_of_the_face_that_they_are_bonded_to": "Si 5.86 11.43 14.44; Si 10.27 0.70 14.48; Si 8.59 5.60 14.52; Si 7.37 1.98 14.79; Si 11.32 6.57 14.94"}, "run_times": ["search for a layer's packing with the learned potential PET-MAD and D3(BJ), 7 runs (117 to 213 atoms): 2 to 580 s each on 32 vCPUs (Intel Xeon).", "r²SCAN+rVV10 relaxation in our DFT code, with the learned potential PET-MAD choosing the steps, 3 runs (101 to 157 atoms): 21 to 188 s each on 16 vCPUs (AMD EPYC, Intel Xeon).", "r²SCAN+rVV10 single point in our DFT code, with a search for lower electronic states, 9 runs (101 to 185 atoms): 51 to 341 s each on 16 vCPUs (AMD EPYC, Intel Xeon).", "anneals by molecular dynamics, and relaxations with a learned potential, and not DFT, 6 runs (115 to 185 atoms): 129 to 186 s each on one shared H100.", "r²SCAN+rVV10 start of a relaxation in our DFT code, with the learned potential PET-MAD choosing the steps, 30 runs (115 to 185 atoms): 39 to 226 s each on 16 vCPUs (AMD EPYC, Intel Xeon).", "r²SCAN+rVV10 relaxation of a molecule in our DFT code, with the learned potential PET-MAD choosing the steps, 2 runs (3 to 17 atoms): 22 to 45 s each on 8 vCPUs (Intel Xeon).", "r²SCAN+rVV10 single point of a molecule in our DFT code, with a search for lower electronic states, 2 runs (3 to 17 atoms): 43 to 147 s each on 8 vCPUs (Intel Xeon).", "search for a layer's weakest molecule with the learned potential PET-MAD and D3(BJ) (181 atoms): 142 s on 16 vCPUs (Intel Xeon).", "rev-vdW-DF2 single point in our DFT code, with a search for lower electronic states, 8 runs (101 to 185 atoms): 34 to 157 s each on 16 vCPUs (AMD EPYC, Intel Xeon).", "optB88-vdW single point in our DFT code, with a search for lower electronic states, 8 runs (101 to 185 atoms): 39 to 143 s each on 16 vCPUs (AMD EPYC, Intel Xeon).", "HSE06-D3(BJ) single point in our DFT code, with a search for lower electronic states (101 atoms): 19 s on one H200.", "ωB97M-V single point in our DFT code, with a search for lower electronic states (101 atoms): 29 s on one H200.", "HSE06-D3(BJ) single point in our DFT code, with a search for lower electronic states, 7 runs (115 to 185 atoms): 145 to 847 s each on 16 vCPUs (AMD EPYC, Intel Xeon).", "ωB97M-V single point in our DFT code, with a search for lower electronic states, 7 runs (115 to 185 atoms): 966 to 2,696 s each on 16 vCPUs (AMD EPYC, Intel Xeon).", "rev-vdW-DF2 single point of a molecule in our DFT code, with a search for lower electronic states, 2 runs (3 to 17 atoms): 27 to 35 s each on 8 vCPUs (AMD EPYC, Intel Xeon).", "optB88-vdW single point of a molecule in our DFT code, with a search for lower electronic states, 2 runs (3 to 17 atoms): 25 to 66 s each on 8 vCPUs (Intel Xeon).", "HSE06-D3(BJ) single point of a molecule in our DFT code, with a search for lower electronic states (17 atoms): 85 s on 16 vCPUs (Intel Xeon).", "ωB97M-V single point of a molecule in our DFT code, with a search for lower electronic states (17 atoms): 85 s on 16 vCPUs (AMD EPYC).", "HSE06-D3(BJ) single point of a molecule in our DFT code, with a search for lower electronic states (3 atoms): 32 s on 8 vCPUs (Intel Xeon).", "ωB97M-V single point of a molecule in our DFT code, with a search for lower electronic states (3 atoms): 93 s on 8 vCPUs (Intel Xeon)."]}